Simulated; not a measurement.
{"formula": "MoS2", "space_group": "P6_3/mmc", "property": "self-trapping of a carrier as a small polaron", "of": {"carrier": "hole"}, "method": {"name": "r²SCAN+rVV10 supercell at one k-point, searched from several distortions in PBEsol, with the carrier's self-interaction avoided by taking its energy from an orbital of the distorted, neutral cell and its forces from a run with a twentieth of it", "program": "VASP 6.6.1, with our DFT code for the permittivities", "known_error": "In 34 cases in oxides and halides, of which only three were free holes, it agreed with measurement on whether a carrier traps itself."}, "notes": ["A starting distortion around a single atom was calculated for Mo and S.", "The remaining notes are on the crystal's structure and ground state.", "A crystal with this formula and space group has been made, but this one began from another, predicted structure, and needn't have the same arrangement of atoms.", "The gap in r²SCAN+rVV10 is typically 20 to 30% too narrow, by our tests."], "caution": "Some of these results are doubtful; see the notes after them.", "structure": {"cell": {"a": 3.171, "c": 13.567}, "sites": [["Mo", "2c", "1/3", "2/3", 0.25], ["S", "4e", 0, 0, 0.1353]], "relaxed_in": "r²SCAN+rVV10", "starting_structure": "a calculated one from the Alexandria database"}, "values": {"trapping_energy_eV": 0.0}, "ground_state": {"method": "r²SCAN+rVV10", "program": "our DFT code", "energy_above_hull_meV_per_atom": 24, "magnetic_order": "none"}, "notes_on_the_results": {"notes": ["The perfect crystal gains by a distortion that a defect or a carrier set off in another calculation, so it is probably unstable at 0 K, and these numbers are for the undistorted form.", "The supercell has 54 atoms, and its images lie 9.5 Å apart. In that cell, at one mean-value k-point, away from Γ, VASP relaxed five starting distortions with PBEsol, in which none bound the hole, and then the likeliest of them with r²SCAN+rVV10. In r²SCAN+rVV10, at that k-point, the undistorted cell's highest filled orbital is 75% on Mo and 25% on S, counting only what lies within spheres about the atoms.", "No self-trapped hole was found. From the likeliest starting structure it spread too far to count as localised in both functionals, even when the forces that it exerts on the atoms were artificially increased. So the trapping energy is given as 0. A large polaron, wider than the cell, isn't ruled out.", "The remaining notes are on the crystal's structure and ground state.", "The crystal lies 24 meV per atom above another structure of this formula, a measured one (COD 1531960) in space group P6_3/mmc too but with its atoms arranged differently."]}, "run_times": {"this_property": ["Our DFT code, r²SCAN single point, 2 runs (6 atoms): 5 s (98 k-points) and 6 s (432 k-points) on 4 vCPUs (AMD EPYC).", "Our DFT code, r²SCAN single point with band energies, 3 runs (6 atoms, 98 k-points): from 4 s (bands at 16 k-points) to 6 s (bands at 67 k-points) on 4 vCPUs (AMD EPYC), summing to 15 s.", "Our DFT code, r²SCAN DFPT Γ-point phonons, permittivity and Born charges with their ground state (6 atoms, 162 k-points, further k-points of its own for the field's response): 35 s on 4 vCPUs (AMD EPYC)."]}}